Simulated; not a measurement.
{"formula": "Ag2SnTeS2", "space_group": "Imm2", "property": "band gap", "method": {"name": "HSE06, without phonons or spin–orbit coupling, but for the values that name the coupling", "program": "dft", "known_error": "In our tests on 80 compounds of Cu or Ag, HSE06 missed the measured gap by 0.35 eV on average, and was usually too narrow."}, "notes": ["The change that spin–orbit coupling makes to the gap is from HSE06 made self-consistent with it.", "The remaining notes are on the crystal's structure and ground state.", "The ground state's two gaps alone don't show whether spin–orbit coupling has inverted the bands."], "structure": {"cell": {"a": 4.295, "b": 12.354, "c": 6.049}, "sites": [["Ag", "4d", 0, 0.3155, 0], ["Sn", "2a", 0, 0, 0.0823], ["Te", "2b", 0, 0.5, 0.2836], ["S", "4d", 0, 0.166, 0.2857]], "relaxed_in": "r²SCAN+rVV10", "starting_structure": "a calculated one, made by putting other elements into a structure from the Materials Project or the Crystallography Open Database and relaxing it with the learned potential PET-OMat"}, "values": {"band_gap_eV": 0.94, "gap_type": "direct", "valence_top_at": "Γ", "conduction_bottom_at": "Γ", "least_direct_gap_eV": 0.94, "band_gap_with_spin_orbit_eV": 0.93, "least_direct_gap_with_spin_orbit_eV": 0.93}, "ground_state": {"method": "r²SCAN+rVV10", "program": "dft", "energy_above_hull_meV_per_atom": 67, "band_gap_eV": 0.34, "band_gap_with_spin_orbit_eV": 0.34, "magnetic_order": "none"}, "run_times": {"this_property": ["HSE06 single point with band energies, 2 runs (6 atoms): 48 s (72 k-points, bands at 3 k-points) and 60 s (135 k-points, bands at 4 k-points) on 16 vCPUs.", "HSE06 single point, 2 runs (6 atoms): 24 s (72 k-points) and 40 s (135 k-points) on 16 vCPUs (AMD EPYC).", "HSE06+SOC single point (6 atoms, 72 k-points): 4.0 min on 16 vCPUs (AMD EPYC).", "Together these used 1.8 vCPU-hours."]}}